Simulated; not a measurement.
{"formula": "Mg6PdBi2", "space_group": "P-62m", "property": "electric field gradients and quadrupole couplings", "method": {"name": "r²SCAN", "program": "our DFT code", "known_error": "In our tests on 74 crystals, 83 quadrupole couplings of various elements lay typically 10% from the measured ones, and within 25% four times in five, though small ones can be far off."}, "notes": ["The gradients are for atoms at rest. Vzz is the tensor's principal value of largest size. A coupling is the size of eQVzz/h, for the isotope's tabulated quadrupole moment Q (Stone, IAEA, INDC(NDS)-0833, 2021, and for Bi arXiv:2503.19488). A site's number counts its element's sites in the structure's order. The gradients are calculated with harder PAW data than usual, which can change the gradients at elements other than Bi by about a tenth.", "Spin–orbit coupling is left out, which can move the gradients at and beside Bi. In our tests it moved some heavy elements' by next to nothing, and Bi's in Bi₂Se₃ by over half.", "The gradient at Pd is what is left of large parts that cancel. In our repeats of gradients over 0.3 × 10²¹ V/m² that passed our other checks, our DFT code's and VASP's sizes differed by over a quarter at 3 of 36 sites of Pd and 12 of 55 of Pt."], "caution": "Some of these results are doubtful; see the notes after them.", "structure": {"cell": {"a": 7.677, "c": 4.06}, "sites": [["Mg", "3f", 0.3623, 0, 0], ["Mg", "3g", 0.7655, 0, 0.5], ["Pd", "1a", 0, 0, 0], ["Bi", "2d", "1/3", "2/3", 0.5]], "relaxed_in": "r²SCAN", "starting_structure": "a calculated one from the Alexandria database"}, "values": {"sites": {"Mg1": {"Vzz_1e21_V_per_m2": -1.08, "asymmetry": 0.1, "isotope": "25Mg", "quadrupole_coupling_size_MHz": 5.19, "highest_NQR_line_MHz": 1.55}, "Mg2": {"Vzz_1e21_V_per_m2": 0.72, "asymmetry": 0.37, "isotope": "25Mg", "quadrupole_coupling_size_MHz": 3.45, "highest_NQR_line_MHz": 1.01}, "Pd": {"Vzz_1e21_V_per_m2": 8.0, "asymmetry": 0.0, "isotope": "105Pd", "quadrupole_coupling_size_MHz": 128, "highest_NQR_line_MHz": 38.3}, "Bi": {"Vzz_1e21_V_per_m2": 7.56, "asymmetry": 0.0, "Vzz_axis": "along c", "isotope": "209Bi", "quadrupole_coupling_size_MHz": 77.1, "highest_NQR_line_MHz": 12.9}}}, "ground_state": {"method": "r²SCAN", "program": "our DFT code", "energy_above_hull_meV_per_atom": 32, "magnetic_order": "none"}, "notes_on_the_results": {"notes": ["At Bi, a coarser mesh of k-points changes the gradient by 12%.", "By Löwdin's projections, Bi's p orbital along the axis of Vzz holds 1.54 electrons, and the two across it 1.61 each on average. These counts move charge from anions to cations, so they compare only between sites with like neighbours, and to about 0.03 electron. In our tests an imbalance of under 0.2 electron followed the gradient poorly.", "At Mg1, Mg2 and Pd, a coarser mesh of k-points may change the gradient by up to a quarter, or by 0.04 × 10²¹ V/m² where it is small."]}, "run_times": {"this_property": ["Our DFT code, r²SCAN single point with electric field gradients (9 atoms, 2,420 k-points, 800 eV cutoff): 50 s on 16 vCPUs (AMD EPYC).", "Our DFT code, r²SCAN single point with electric field gradients (9 atoms, 1,296 k-points, 800 eV cutoff): 91 s on 4 vCPUs (AMD EPYC).", "Our DFT code, r²SCAN single point (9 atoms, 588 k-points): 34 s on 4 vCPUs (AMD EPYC).", "Together these used 22 vCPU-minutes."]}}